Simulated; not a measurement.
{"formula": "AgNiNpO6", "space_group": "P-31c", "property": "band gap", "method": {"name": "HSE06, without phonons or spin–orbit coupling", "program": "dft", "known_error": "In our tests on 44 magnetic insulators of 3d metals, HSE06 missed the measured gap, mostly an edge of absorption, by 0.7 eV on average, and was usually too wide."}, "notes": ["The least direct gap is taken within one spin.", "Spin–orbit coupling, which is left out, may narrow this gap, as it does those of UO₃'s forms by 0.4 to 1.0 eV (Wei et al., 2025).", "Without it, HSE06's gaps for four of those are 0.3 to 1.3 eV wider than the measured ones.", "HSE06's band edges were sought on its k-mesh, at points where the ground state's bands lie at or near their edges, and where its own levels pointed to a narrower gap. So a place that symmetry doesn't fix is usually taken from those bands, and is only rough.", "HSE06 can hold up moments and open a false gap in a compound that is really a metal, as many with one d electron or a mixed valence are.", "HSE06 with spin–orbit coupling isn't set up here for magnets.", "Coordinates of k are in the reciprocal axes of the conventional cell.", "The remaining notes are on the crystal's structure and ground state.", "r²SCAN+U can choose the wrong magnetic order, or give one to a crystal that really has none."], "caution": "The crystal's structure or ground state is in some doubt; see the notes after the results.", "structure": {"cell": {"a": 5.226, "c": 9.273}, "sites": [["Ag", "2b", 0, 0, 0], ["Ni", "2c", "1/3", "2/3", 0.25], ["Np", "2d", "2/3", "1/3", 0.25], ["O", "12i", -0.0025, 0.3484, 0.6362]], "relaxed_in": "r²SCAN+U (U = 2.4 eV on Ni)", "starting_structure": "a calculated one from the Alexandria database"}, "values": {"band_gap_eV": 0.19, "gap_type": "indirect", "valence_top_at": "near k = (0.65, −0.33, 0.12)", "conduction_bottom_at": "M", "least_direct_gap_eV": 0.26, "least_direct_gap_at": "near k = (0.65, −0.33, 0.08)", "band_gap_with_spin_orbit_eV": null, "sizes_of_the_largest_moments_within_atomic_spheres_μB": {"Ni": 1.47, "Ag": 0.67, "O": 0.15}}, "ground_state": {"method": "r²SCAN+U", "program": "dft", "energy_above_hull_meV_per_atom": 136, "band_gap_eV": 0.0, "band_gap_with_spin_orbit_eV": 0.0, "magnetic_order": "ferrimagnetic"}, "notes_on_the_results": {"notes": ["Both edges belong to the majority spin.", "The remaining notes are on the crystal's structure and ground state.", "The crystal comes out as a metal with its U, which suits insulators: a U favours moments, and an order of charges or orbitals that would open a gap can be missed.", "Spin–orbit coupling takes the ground state's density of states at the Fermi level from 0.30 to 0.37 per eV per atom."]}, "run_times": {"this_property": ["HSE06 single point with band energies, 6 runs (18 atoms, 75 k-points, spin-polarised): from 5.6 min (bands at 11 k-points) to 20 min (bands at 21 k-points) on 16 vCPUs, summing to 80 min.", "PBEsol+U single point, 6 runs (18 atoms, 18 k-points, spin-polarised): 13 to 31 s each on 4 vCPUs (Intel Xeon), summing to 2.5 min.", "PBEsol+U search for the lowest filling of the orbitals (18 atoms, 18 k-points, spin-polarised, light settings): 2.3 min on 4 vCPUs (Intel Xeon).", "Together these used 22 vCPU-hours."]}}